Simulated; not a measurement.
{"formula": "NaCuCrCl6", "space_group": "C2", "property": "refractive index and optical absorption", "method": {"name": "r²SCAN+U by independent particles, moved to HSE06's gap, without excitons, local fields, phonons or spin–orbit coupling", "program": "dft", "known_error": "We have no test on magnets, and in our tests on 54 other crystals with direct gaps over 1.2 eV, it missed the refractive index measured below the gap by 3% on average."}, "notes": ["The onsets share the error of HSE06's gap. In our tests on 44 magnetic insulators of 3d metals, HSE06 missed the measured gap, mostly an edge of absorption, by 0.7 eV on average, and was usually too wide.", "The remaining notes are on the crystal's structure and ground state.", "r²SCAN binds monovalent Cu in halides too weakly against divalent Cu and the metal, by 0.3 to 0.5 eV for each Cu atom in our tests against measurement. So it makes the real CuCl, CuBr and CuI unstable, and halides with less Cu too stable.", "r²SCAN+U can choose the wrong magnetic order, or give one to a crystal that really has none."], "caution": "Some of these results are doubtful; see the notes after them.", "values": {"refractive_index_at_long_wavelengths": 1.84, "electronic_permittivity": 3.4, "refractive_index_at_589_nm": 1.9, "refractive_index_at_589_nm_by_polarisation": {"at 35° from c": 1.8, "at 38° from a": 1.92, "along b": 1.98}, "birefringence_at_long_wavelengths": 0.141, "birefringence_at_589_nm": 0.179, "abbe_number": null, "onset_of_direct_absorption_at_1_per_μm_eV": 3.13, "onset_above_band_gap_eV": 0.44, "onset_of_direct_absorption_at_10_per_μm_eV": 3.8, "direct_absorption_at_589_nm_per_μm": 0, "efficiency_of_an_ideal_solar_cell_0.5_μm_thick_by_direct_absorption_percent": 4.2}, "structure": {"cell": {"a": 6.381, "b": 10.404, "c": 6.137, "beta": 93.07}, "sites": [["Na", "2a", 0, 0, 0], ["Cu", "2b", 0, 0.6702, 0.5], ["Cr", "2b", 0, 0.3331, 0.5], ["Cl", "4c", 0.1315, 0.5054, 0.7236], ["Cl", "4c", 0.1622, 0.1869, 0.7373], ["Cl", "4c", 0.1892, 0.8253, 0.7002]], "relaxed_in": "r²SCAN+U (U = 1 eV on Cr)", "starting_structure": "a calculated one from the Alexandria database"}, "ground_state": {"method": "r²SCAN+U", "program": "dft", "energy_above_hull_meV_per_atom": 28, "magnetic_order": "antiferromagnetic"}, "notes_on_the_results": {"notes": ["Every transition is moved up by 1.95 eV, which makes the least direct gap 2.70 eV, as in HSE06. That is also its band gap.", "The transition across r²SCAN+U's least direct gap is forbidden or nearly so: its Kane energy 2|p|²/m is under 0.01 eV. No transition at that point up to 3.0 eV higher has a mean Kane energy of 1 eV.", "Direct absorption that is under 1 per μm, but can still matter in a thick piece, begins at the least direct gap of 2.70 eV.", "Some polarisation reaches 1 per μm at 2.71 eV, and each has done so by 3.13 eV. But they don't all reach it at once until 3.62 eV.", "Up to 10 eV, the mean ε₂, smoothed by 0.1 eV, has peaks of 1.0 at 3.9 eV, 1.6 at 5.5 eV, 3.8 at 6.6 eV and 2.3 at 7.7 eV.", "The mean index rises by 0.0534 from 656 to 486 nm, for an Abbe number of 16.9, which doesn't count, since the crystal absorbs at or near those wavelengths.", "Sunlight (AM1.5G) offers 4.0 mA/cm² above the band gap of 2.70 eV, of which a film 500 nm thick on a mirror, with no reflection at its front, absorbs 1.9. With only the radiative loss of a perfect absorber with that gap, a film's efficiency would be 4.2%. That is as uncertain as the absorption near the edge.", "The shift exceeds the gap that it corrects, so the strength of the absorption near the edge is uncertain. Where that absorption is strong, the index is uncertain too, even at long wavelengths. In a magnet one shift for all transitions is crude, and those within an ion's own shell, which colour many such crystals, are missing.", "The remaining notes are on the crystal's structure and ground state.", "The crystal's relaxation began in space group P312 with 9 atoms in the primitive cell, and didn't keep that symmetry.", "The crystal has moments on Cu, which has no U, and in our tests on such compounds the gap in r²SCAN+U was typically a third of HSE06's."]}, "run_times": {"this_property": ["HSE06 single point with band energies (18 atoms, 18 k-points, bands at 6 k-points, spin-polarised): 44 s on 16 vCPUs (Intel Xeon).", "r²SCAN+U single point with independent-particle optics (18 atoms, 90 k-points, 45-point k-mesh for the optics, 170 bands, k·p interpolation between the k-points, spin-polarised): 90 s on 16 vCPUs (Intel Xeon).", "r²SCAN+U single point with independent-particle optics (18 atoms, 90 k-points, 1 k-point for the optics, 37 empty bands, spin-polarised): 52 s on 16 vCPUs (Intel Xeon).", "Together these used 50 vCPU-minutes."]}}